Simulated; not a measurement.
{"formula": "BaSrRu2Ge2", "space_group": "P4mm", "property": "Bader charges", "method": {"name": "r²SCAN, with Bader's analysis of the density", "program": "our DFT code", "known_error": "In our tests on over 100 crystals, our DFT code's and VASP's mean charges of an element differed by 0.01 e in the median, and by about 0.3 e at most, in perchlorates, where our DFT code's match a calculation with all the electrons."}, "notes": ["A Bader charge is not an oxidation state: in a salt it's usually smaller, and in an alloy it also counts how the atoms share the space.", "Our own script averages the atoms' charges, and gives any maximum of the density on a bond between two like atoms of a non-metal or metalloid to those atoms.", "Electrons between the atoms, as in an electride, count as an atom's unless the density has a maximum there."], "values": {"mean_charges_e": {"Ba": 1.1, "Sr": 1.27, "Ru": -0.61, "Ge": -0.58}, "mean_basin_volumes_Å3": {"Ba": 32.4, "Sr": 23.7, "Ru": 19.9, "Ge": 27.3}}, "structure": {"cell": {"a": 4.404, "c": 7.751}, "sites": [["Ba", "1a", 0, 0, 0], ["Sr", "1b", 0.5, 0.5, 0.394], ["Ru", "2c", 0.5, 0, 0.6826], ["Ge", "1a", 0, 0, 0.5362], ["Ge", "1b", 0.5, 0.5, 0.8321]], "relaxed_in": "r²SCAN", "starting_structure": "a calculated one from the Open Quantum Materials Database"}, "ground_state": {"method": "r²SCAN", "program": "our DFT code", "energy_above_hull_meV_per_atom": 10, "magnetic_order": "none"}, "run_times": {"this_property": ["Our DFT code, r²SCAN single point with Bader charges (6 atoms, 576 k-points): 29 s on 4 vCPUs (AMD EPYC)."]}}